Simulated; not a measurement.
{"formula": "Rb4CeO4", "space_group": "P-1", "property": "refractive index and optical absorption", "method": {"name": "r²SCAN by independent particles, moved to HSE06's gap, without excitons, local fields, phonons or spin–orbit coupling", "program": "dft", "known_error": "In our tests on 54 crystals with direct gaps over 1.2 eV, it missed the refractive index measured below the gap by 3% on average, while Abbe numbers were about a quarter too high, and absorption near the edge was often only half the measured."}, "notes": ["r²SCAN misplaces the f levels of Ce, so the transitions from or to them are unreliable.", "The onsets share the error of HSE06's gap. In our three tests on gaps that end in an empty f level, HSE06 without spin–orbit coupling lay 0 to 1.1 eV above the measured optical gap.", "The remaining notes are on the crystal's structure and ground state.", "The gap in r²SCAN is typically 20 to 30% too narrow, by our tests."], "caution": "The crystal's structure or ground state is in some doubt; see the notes after the results.", "structure": {"cell": {"a": 6.949, "b": 6.97, "c": 10.454, "alpha": 79.36, "beta": 71.59, "gamma": 67.11}, "sites": [["Rb", "2i", 0.0119, 0.2724, 0.4419], ["Rb", "2i", 0.0953, 0.7334, 0.1784], ["Rb", "2i", 0.2544, 0.2342, 0.0234], ["Rb", "2i", 0.4587, 0.2226, 0.6117], ["Ce", "2i", 0.3473, 0.7155, 0.7592], ["O", "2i", 0.1542, 0.5254, 0.8056], ["O", "2i", 0.2039, 0.9649, 0.6288], ["O", "2i", 0.3421, 0.4619, 0.3614], ["O", "2i", 0.3465, 0.8503, 0.9239]], "relaxed_in": "r²SCAN", "starting_structure": "a guess, made by putting other elements into another crystal's structure, and relaxing or resizing it with learned potentials"}, "values": {"refractive_index_at_long_wavelengths": 1.72, "electronic_permittivity": 2.96, "refractive_index_at_589_nm": 1.77, "refractive_index_at_589_nm_by_polarisation": {"at 50° from c": 1.76, "at 19° from a": 1.77, "at 40° from c": 1.79}, "birefringence_at_long_wavelengths": 0.022, "birefringence_at_589_nm": 0.025, "abbe_number": 18, "onset_of_direct_absorption_at_1_per_μm_eV": 3.54, "onset_above_band_gap_eV": 0.18, "onset_of_direct_absorption_at_10_per_μm_eV": 3.77, "direct_absorption_at_589_nm_per_μm": 0, "efficiency_of_an_ideal_solar_cell_0.5_μm_thick_by_direct_absorption_percent": 1.1}, "ground_state": {"method": "r²SCAN", "program": "dft", "energy_above_hull_meV_per_atom": 0, "magnetic_order": "none"}, "notes_on_the_results": {"notes": ["Every transition is moved up by 1.06 eV, which makes the least direct gap 3.36 eV, as in HSE06. That is also its band gap.", "The transition across r²SCAN's least direct gap, at Γ, is forbidden or nearly so: its Kane energy 2|p|²/m is under 0.01 eV. The first transition at that point whose mean Kane energy is 1 eV or more lies 2.60 eV higher.", "Some polarisation reaches 1 per μm at 3.51 eV, and at 3.62 eV all of them do, a spread of 0.11 eV. The first polarisation lies at 51° from c and the last at 51° from b, 74° apart.", "Up to 10 eV, the mean ε₂, smoothed by 0.1 eV, has peaks of 2.4 at 4.0 eV, 1.3 at 4.8 eV, 1.4 at 5.4 eV and 2.9 at 8.3 eV.", "The remaining notes are on the crystal's structure and ground state.", "Learned potentials relaxed some other structures of this formula and put them higher, and DFT didn't calculate them, so one may still be lower."]}, "run_times": {"this_property": ["HSE06 single point with band energies (18 atoms, 24 k-points, bands at 4 k-points): 3.1 min on 32 vCPUs (Intel Xeon).", "r²SCAN single point with independent-particle optics (18 atoms, 48 k-points, 177 bands, k·p interpolation between the k-points): 59 s on 16 vCPUs (Intel Xeon).", "r²SCAN single point with independent-particle optics (18 atoms, 48 k-points, 1 k-point for the optics, 56 empty bands): 19 s on 16 vCPUs (Intel Xeon).", "Together these used 2.0 vCPU-hours."]}}